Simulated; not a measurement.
{"formula": "MgGa6Al", "space_group": "P4/mmm", "property": "optical response and colour of a metal", "method": {"name": "r²SCAN", "program": "dft", "known_error": "In our tests on 21 metals, its reflectance near 633 nm missed the measured one by 4 percentage points in the median, but by 19 to 28 in copper, TiN and AuAl₂, and in an earlier test by 38 in VN."}, "notes": ["The spectrum is that of independent particles, without local fields or spin–orbit coupling. The free electrons' damping isn't calculated, but taken as 0.1 eV. The transitions between bands are smeared by 0.1 eV, and their lifetimes, which would smooth peaks and dips, are left out.", "A reflectance is a flat surface's at normal incidence, and the colour is that of its mirror reflection in daylight. They and ε are means over polarisations. The film is free-standing and has that mean ε, and the sunlight is AM1.5G. The sphere is far smaller than the wavelength, and a value for a range is a mean over photon energy.", "The lowest plasmon is taken as the first energy at which ε₁ rises through zero with an ε₂ under 2, or under 5 if that zero is sharp. The strongest peak of energy loss can lie far higher. Over 8 eV ε₁ often grazes zero, so the plasmon can be many eV wide, and another zero could have counted. Its energy hasn't been tested against measurement."], "structure": {"cell": {"a": 4.037, "c": 9.305}, "sites": [["Mg", "1a", 0, 0, 0], ["Ga", "2h", 0.5, 0.5, 0.1311], ["Ga", "4i", 0, 0.5, 0.3079], ["Al", "1b", 0, 0, 0.5]], "relaxed_in": "r²SCAN", "starting_structure": "a calculated one from the Alexandria database"}, "values": {"unscreened_plasma_energy_of_free_electrons_eV": 7.21, "least_unscreened_plasma_energy_over_polarisations_eV": 6.88, "polarisation_of_plasmon_and_onset": "none, as they are those of the mean ε", "lowest_plasmon_eV": 13.87, "interband_onset_eV": null, "reflectance_percent": {"450 nm": 77, "550 nm": 76, "633 nm": 75, "650 nm": 73}, "permittivity_at_633_nm": {"ε1": -22, "ε2": 50}, "interband_ε2": {"0.5 eV": 85, "0.75 eV": 67, "1 eV": 41, "1.25 eV": 33, "1.5 eV": 45, "2 eV": 47, "3 eV": 15, "5 eV": 3.3}, "plasmonic_quality_−ε1/ε2_at_633_nm": 0.43, "colour_CIELAB": {"L*": 90, "a*": 0, "b*": -1, "C*": 1}, "sunlight_absorbed_by_an_opaque_piece_percent": 25, "daylight_through_a_10_nm_film_percent": 9, "width_of_hyperbolic_range_eV": 0.0, "absorption_of_a_small_sphere_in_water_um2_per_um3": {"400 to 700 nm": 6.5, "700 to 1350 nm": 3.0}, "mean_interband_ε2_from_800_to_2500_nm": 51}, "ground_state": {"method": "r²SCAN", "program": "dft", "energy_above_hull_meV_per_atom": 84, "magnetic_order": "none"}, "notes_on_the_results": {"notes": ["The free electrons' plasma energy is 7.21 eV (7.4 across c and 6.9 along c). With the transitions between bands, the lowest plasmon lies at 13.87 eV, where the mean ε₁ rises through zero and ε₂, with the free electrons' part, is 0.09.", "Up to 8 eV, the mean ε₂ of the transitions between bands has a local peak of 50 at 1.8 eV. It is already over 1 at 0.3 eV, the lowest energy that is looked at, so no onset is given. A clear window, in which it stays under 1 just above the plasmon, is looked for only where the plasmon lies under 5 eV.", "At 633 nm, depending on the polarisation, it reflects 74% across c and 76% along c, a contrast of 2 points.", "The absorption of a small sphere of it in water has no strong, clear peak between 0.5 and 5 eV, but rises to 51 μm² per μm³ by 5 eV. The sphere's plasmon needs ε₁ near −3.5 and a small ε₂.", "From 1.33 eV to 1.54 eV, ε₁ is negative for one polarisation and positive for another. But to count as hyperbolic it has to be larger in size than ε₂ in both, and no such range is 0.05 eV wide. Within that stretch it comes nearest at 1.44 eV, where ε is −8.7 + 39i across c and 6.5 + 51i along c.", "The remaining notes are on the crystal's structure and ground state.", "The crystal's relaxation began in space group C2/m with 8 atoms in the primitive cell, and ended within 0.03 Å of the higher symmetry of space group P4/mmm."]}, "run_times": {"this_property": ["r²SCAN single point with independent-particle optics (8 atoms, 384 k-points, 192-point k-mesh for the optics, 93 bands, k·p interpolation between the k-points): 3.2 min on 4 vCPUs (Intel Xeon)."]}}